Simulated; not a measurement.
{"formula": "Y3AsS6", "space_group": "Cmc2_1", "property": "large polarons", "method": {"name": "r²SCAN, by Fröhlich's model and Feynman's solution of it, from the band masses, the Born charges and the vibrations at Γ", "program": "dft", "known_error": "In our tests on six simple semiconductors and halides, the electrons' coupling lay within 20% of the value that follows from measurements in five (listed by Devreese, arXiv:cond-mat/0004497) and was half of it in CuCl (whose measured phonon we took from memory), and holes, edges of d or f bands and compounds of Pb, Bi or Po weren't tested."}, "notes": ["Spin–orbit coupling is left out. Where an edge is made of the levels of As, other than s levels, it can change that carrier's mass severalfold, and the other values change with the mass.", "Masses are in electron masses, at the polar phonons' energy from each band edge, and α is the Fröhlich coupling. The model leaves out short-range forces, which can trap a carrier whatever its α.", "Here k is in the reciprocal vectors of the cell that is given.", "The remaining notes are on the crystal's structure and ground state.", "The gap in r²SCAN is typically 20 to 30% too narrow, by our tests."], "caution": "Some of these results are doubtful; see the notes after them.", "structure": {"cell": {"a": 10.547, "b": 13.107, "c": 6.911}, "sites": [["Y", "4a", 0, 0.0994, 0], ["Y", "8b", 0.1865, 0.3973, 0.0733], ["As", "4a", 0, 0.3207, 0.638], ["S", "4a", 0, 0.276, 0.2107], ["S", "4a", 0, 0.4753, 0.8196], ["S", "8b", 0.1628, 0.2396, 0.7875], ["S", "8b", 0.1643, 0.0242, 0.2846]], "relaxed_in": "r²SCAN", "starting_structure": "a calculated one from the Alexandria database"}, "values": {"electron_frohlich_coupling": null, "electron_polaron_binding_meV": null, "electron_polaron_mass_m_e": null, "hole_frohlich_coupling": null, "hole_polaron_binding_meV": null, "hole_polaron_mass_m_e": null, "mean_longitudinal_polar_phonon_meV": null}, "ground_state": {"method": "r²SCAN", "program": "dft", "energy_above_hull_meV_per_atom": 62, "magnetic_order": "none"}, "notes_on_the_results": {"notes": ["A vibration at Γ is too near zero to tell whether the crystal would distort. It lies at 11i cm⁻¹, and its kinetic energy is 48% As and 43% S.", "ε∞ is 6.60. What follows is for the undistorted crystal, and leaves out any vibration that stays imaginary with the long wave's own field. By the others, 1/ε∞ − 1/ε₀, as a mean over directions, is 0.0819. The longitudinal polar modes that screen most lie between 28 and 46 meV. Of all this, only ε∞ counts as a value.", "Electrons, at a point near k = (0, 1, 0.17): the conductivity mass is 1.4, and α uses ⟨√m⟩² = 1.7. Summed over the polar modes, α is 2.06, and with a mean phonon of 37 meV the length √(ħ/2mω) is 7.9 Å. The polaron is bound by 77.4 meV, and its mass is 2.3. With the band's anisotropy, the coupling is taken to add to the polaron's mass as α = 2.41 would in a round band. By direction and band, the masses run from about 0.75 to 3.5 or more, so one mass stands for them only roughly. None of these numbers for the electrons counts as a value, since the crystal may distort, and since in r²SCAN another valley at a point near k = (0.16, 0, 0.31), or a flat stretch of the band, lies within 0.05 eV of their edge, and the model leaves that out.", "Holes, at a point near k = (0, 0, 0.3): the conductivity mass is 1.0, and α uses ⟨√m⟩² = 1.2. Summed over the polar modes, α is 1.76, and with a mean phonon of 37 meV the length √(ħ/2mω) is 9.2 Å. The polaron is bound by 66.3 meV, and its mass is 1.6. With the band's anisotropy, the coupling is taken to add to the polaron's mass as α = 2.10 would in a round band. By direction and band, the masses run from about 0.51 to 2.8 or more, so one mass stands for them only roughly. None of these numbers for the holes counts as a value, since the crystal may distort."]}, "run_times": {"this_property": ["r²SCAN DFPT Γ-point phonons, permittivity and Born charges with their ground state (20 atoms, 36 k-points, further k-points of its own for the field's response): 55 s on 16 vCPUs (AMD EPYC).", "r²SCAN single point with band energies, 2 runs (20 atoms, 24 k-points, bands at 105 k-points): 17 to 35 s each on 16 vCPUs.", "r²SCAN single point with band energies (20 atoms, 24 k-points, bands at 10 k-points): 33 s on 4 vCPUs (Intel Xeon).", "Together these used 31 vCPU-minutes."]}}